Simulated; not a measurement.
{"formula": "C16H12O2S9", "space_group": "P-1", "property": "orbital make-up of the electronic states", "method": {"name": "r²SCAN+rVV10, with Löwdin's projections of the states", "program": "our DFT code", "known_error": "In our tests on 61 crystals, our DFT code and VASP agreed within 0.05 eV on a centre and 1 point on a share nine times in ten, but another choice of orbitals often changes a share by 10 to 60% of itself, and typically moves a centre by 0.1 eV, or by 0.3 for an early metal's d and 0.7 for a metal's p."}, "notes": ["Our DFT code projects the states on free atoms' orbitals, made orthogonal by Löwdin's method, and our own script averages over energy, so counts and shares are approximate.", "A shell's centre is the mean energy of the middle 80% of its filled states, over all its element's atoms, and its marks are the means around their 10% and 90% points. Its count includes its share of the bonds, so a formally empty shell has one too.", "Energies are from the valence-band top, and states are counted down to −12 eV. A shell may have gaps between its marks, so its centre is a mean and needn't be a level. Weight in a distant band can pull a mark far out, and the centre too.", "The shares of the highest filled and the lowest empty state are means over any states that are degenerate with them. Those within 0.3 eV can differ, since a flatter band nearby can outweigh that state.", "The rest of the states lies in shells that aren't named, such as most elements' outer s, or in no orbital, as between the atoms."], "caution": "Some of these results are doubtful; see the notes after them.", "values": {"filled_shells": {"C 2p": {"electrons_per_atom": 2.5, "centre_eV": -6.61, "lower_mark_eV": -9.9, "upper_mark_eV": -3.0}, "H 1s": {"electrons_per_atom": 0.6, "centre_eV": -7.3, "lower_mark_eV": -10.6, "upper_mark_eV": -4.5}, "O 2p": {"electrons_per_atom": 4.3, "centre_eV": -6.0, "lower_mark_eV": -9.7, "upper_mark_eV": -3.4}, "S 3p": {"electrons_per_atom": 3.8, "centre_eV": -4.79, "lower_mark_eV": -8.5, "upper_mark_eV": -1.8}}, "shares_within_0.3_eV_of_the_valence_band_top_percent": {"S 3p": 62, "C 2p": 33, "the rest": 4}, "shares_within_0.3_eV_of_the_conduction_band_bottom_percent": {"C 2p": 65, "O 2p": 15, "S 3p": 15, "H 1s": 1, "the rest": 5}, "shares_of_the_highest_filled_state_percent": {"S 3p": 63, "C 2p": 32, "the rest": 4}, "shares_of_the_lowest_empty_state_percent": {"C 2p": 65, "O 2p": 15, "S 3p": 14, "H 1s": 1, "the rest": 5}}, "structure": {"cell": {"a": 6.482, "b": 9.914, "c": 15.972, "alpha": 105.18, "beta": 96.19, "gamma": 98.21}, "sites": [["C", "2i", 0.0128, 0.3575, 0.3973], ["C", "2i", 0.044, 0.1396, 0.2473], ["C", "2i", 0.0942, 0.6276, 0.9241], ["C", "2i", 0.1287, 0.3609, 0.8144], ["C", "2i", 0.1471, 0.368, 0.7217], ["C", "2i", 0.1671, 0.981, 0.1137], ["C", "2i", 0.1801, 0.8676, 0.0466], ["C", "2i", 0.1968, 0.9498, 0.3937], ["C", "2i", 0.2033, 0.4277, 0.3677], ["C", "2i", 0.2067, 0.9019, 0.4672], ["C", "2i", 0.2553, 0.1818, 0.2584], ["C", "2i", 0.3053, 0.6687, 0.9343], ["C", "2i", 0.341, 0.3975, 0.8731], ["C", "2i", 0.3597, 0.8152, 0.4699], ["C", "2i", 0.371, 0.2866, 0.6188], ["C", "2i", 0.4637, 0.7977, 0.398], ["H", "2i", -0.0047, 0.3325, 0.6788], ["H", "2i", 0.06, 0.3319, 0.4581], ["H", "2i", 0.0553, 0.2534, 0.8128], ["H", "2i", 0.1024, 0.5712, 0.5922], ["H", "2i", 0.0947, 0.0174, 0.3746], ["H", "2i", 0.11, 0.9289, 0.5181], ["H", "2i", 0.1612, 0.4605, 0.3088], ["H", "2i", 0.2141, 0.4754, 0.7211], ["H", "2i", 0.2837, 0.5205, 0.4205], ["H", "2i", 0.3238, 0.391, 0.9391], ["H", "2i", 0.3995, 0.7691, 0.5226], ["H", "2i", 0.4421, 0.3236, 0.8455], ["O", "2i", 0.2895, 0.2735, 0.6908], ["O", "2i", 0.3143, 0.3612, 0.5745], ["S", "2i", 0.0447, 0.2517, 0.0139], ["S", "2i", 0.0627, 0.5312, 0.1419], ["S", "2i", 0.0748, 0.9837, 0.8534], ["S", "2i", 0.1348, 0.8045, 0.6828], ["S", "2i", 0.374, 0.8901, 0.3279], ["S", "2i", 0.3857, 0.11, 0.1705], ["S", "2i", 0.403, 0.3177, 0.3453], ["S", "2i", 0.4174, 0.8319, 0.0109], ["S", "2i", 0.4807, 0.5725, 0.88]], "relaxed_in": "r²SCAN+rVV10", "starting_structure": "a measured one from the Crystallography Open Database"}, "ground_state": {"method": "r²SCAN+rVV10", "program": "our DFT code", "energy_above_hull_meV_per_atom": 236, "magnetic_order": "none"}, "notes_on_the_results": {"notes": ["What a shell has below the lowest energy that is counted, as in the 2s bands of N, O and F, is left out, so its count can be short. That limit may run through a band here, so the marks and centres of H 1s may depend on it.", "The remaining notes are on the crystal's structure and ground state.", "In our tests on crystals of molecules, so narrow a gap in r²SCAN+rVV10 was typically 25 to 40% narrower than HSE06's, which may itself be too narrow."]}, "run_times": {"this_property": ["Our DFT code, r²SCAN+rVV10 single point with density of states (78 atoms, 36 k-points, 216-point k-mesh for the density of states): 8.5 min on 16 vCPUs (Intel Xeon)."]}}